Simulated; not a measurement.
{"formula": "CuZnP", "space_group": "R3m", "property": "relaxed structure and formation energy", "method": {"name": "r²SCAN", "program": "dft", "known_error": "On compounds other than oxides and halides in our tests, it missed measured formation enthalpies by 0.06 eV per atom and volumes by 1.6% on average. Its competing phases and elements may have used any of our builds. Put on one zero, their energies agreed within 0.13 meV per atom in nine of ten, but about one magnetic run in fifty ended in another state."}, "notes": ["A learned potential took the relaxation's first steps, and DFT finished it. No distortion of lower symmetry was looked for, except any that an order of spins or orbitals brings, so the crystal may be unstable against one.", "The hull is built from a list of measured and predicted phases of these elements, in the same method. Most of those were relaxed by a learned potential and then loosely by DFT, which in a few left the potential's cell as it was.", "In our tests the cohesive energies of 22 transition metals missed by 0.4 eV per atom on average, and a compound carries its elements' errors in proportion.", "The states at the Fermi level are averaged over about 0.1 eV.", "The formation energy is relative to fcc Cu, hcp Zn and black P (measured enthalpies usually start from red P or else from white P, which lies higher)."], "structure": {"cell": {"a": 3.984, "c": 10.513}, "sites": [["Cu", "3a", 0, 0, 0], ["Zn", "3a", 0, 0, 0.4337], ["P", "3a", 0, 0, 0.6569]], "relaxed_in": "r²SCAN", "before_relaxation": {"source": "a calculated one from the Alexandria database", "space_group": "Cm", "cell": {"a": 6.972, "b": 3.991, "c": 4.312, "beta": 123.94}, "sites": [["Cu", "2a", 0, 0, 0], ["Zn", "2a", 0.4406, 0, 0.3113], ["P", "2a", 0.6593, 0, 0.9718]]}}, "values": {"formation_energy_eV_per_atom": -0.166, "energy_above_hull_meV_per_atom": 44, "cohesive_energy_eV_per_atom": 3.08, "band_gap_eV": 0.0, "states_at_fermi_level_per_eV_per_atom": 0.07, "unenhanced_sommerfeld_coefficient_mJ_per_K2_per_mol_of_atoms": 0.18, "density_g_per_cm3": 5.51, "volume_Å3_per_atom": 16.06, "magnetic_order": "none", "dimensions_of_bonding": 3, "is_polar": true, "nearest_neighbours_Å": {"Cu–P": 2.3, "Zn–P": 2.35}, "neighbours": {"Cu": "3 P at 2.30 Å and 3 Zn at 2.53 Å", "Zn": "4 P (1 at 2.35 and 3 at 2.58 Å) and 3 Cu at 2.53 Å [ZnP₄ tetrahedron, angles 101 to 117°]", "P": "3 Cu at 2.30 Å and 4 Zn (1 at 2.35 and 3 at 2.58 Å)"}, "shortest_distances_of_other_pairs_Å": {"Cu–Cu": 3.98, "Zn–Zn": 3.98}, "lowest_mixture_of_other_formulas": [{"formula": "Cu3Zn", "space_group": "Pm-3m", "share_of_atoms": 0.444, "formation_energy_eV_per_atom": -0.076, "structure_is_by_analogy": true}, {"formula": "ZnP2", "space_group": "P4_32_12", "share_of_atoms": 0.417, "formation_energy_eV_per_atom": -0.331, "structure_is_from": "the Materials Project"}, {"formula": "Zn3P2", "space_group": "P4_2/nmc", "share_of_atoms": 0.139, "formation_energy_eV_per_atom": -0.277, "structure_is_from": "the Materials Project"}], "energy_above_that_mixture_meV_per_atom": 44}, "notes_on_the_results": {"notes": ["The crystal's relaxation began in space group Cm with 3 atoms in the primitive cell, and ended within 0.03 Å of the higher symmetry of space group R3m.", "Through its 3 P, Cu shares edges with 3 Zn, and corners with 6 Cu (Cu–P–Cu 120°) and 6 Zn. Through its 4 P, Zn shares edges with 3 Cu, and corners with 6 Cu and 12 Zn (Zn–P–Zn 101 to 117°).", "Another structure of this formula, one built by analogy with a form of MgCuP, in space group Pnma, lies 58 meV per atom above the crystal.", "No lower state came from starting with parallel spins.", "It has no gap, as the valence and conduction bands overlap, by at least 0.23 eV."]}, "run_times": {"relaxation_and_ground_state": ["The learned potential PET-MAD, first guess at the structure, which DFT may not use (3 atoms): 16 s on 4 vCPUs (AMD EPYC).", "r²SCAN single point, 4 runs (3 atoms): from 7 s (180 k-points, spin-polarised) to 11 s (675 k-points, spin-polarised, light settings) on 4 vCPUs (AMD EPYC), summing to 35 s.", "r²SCAN relaxation (3 atoms, 800 k-points, 8 steps): 26 s on 4 vCPUs (AMD EPYC).", "r²SCAN relaxation (3 atoms, 4,624 k-points, 6 steps): 26 s on 16 vCPUs (AMD EPYC).", "r²SCAN single point with band energies, 2 runs (3 atoms, 945 k-points): 10 s (bands at 38 k-points) and 27 s (bands at 1,149 k-points) on 4 vCPUs (AMD EPYC).", "r²SCAN single point with band energies, 2 runs (3 atoms, 945 k-points): 14 s (bands at 2,114 k-points) and 14 s (bands at 2,113 k-points) on 16 vCPUs (AMD EPYC).", "Together these used 22 vCPU-minutes."]}}